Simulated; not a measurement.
{"material": "amorphous Hf₀.₉Al₀.₁O₁.₉₅ on Si", "family": "amorphous insulators on silicon, germanium and other cubic channels", "design": {"channel": "Si", "host": "Hf", "guest": "Al", "share": 0.1, "nitrogen": 0}, "what": "one periodic stack of amorphous Hf₀.₉Al₀.₁O₁.₉₅ and Si(001), with two interfaces", "formula": "Al4Hf34O90Si88", "method": "A stack is periodic, with two abrupt interfaces on Si(001), and has no native oxide, interlayer, hydrogen or fixed charge. The insulator has just enough extra anions to take the electrons of the faces' cut bonds. The insulator was melted and quenched between the faces by the learned potential PET-MAD, with every mass set to 25 u, under restraints that keep the channel whole, its back bonds free of anions, the anions apart and the film unpolarised. Then r²SCAN relaxed it for up to about eight steps at one k-point, with the channel's inner planes held, and lined up the two sides by the potentials at their atoms. The insulator's edges are medians over 6 cells of the glass alone, which PET-MAD quenched and r²SCAN relaxed. They are from PBE0 with 1/ε∞ of exact exchange, in one snapshot of PET-MAD's zero-point and 300 K vibrations. The channel's edges are HSE06's at r²SCAN's lattice, with the valence edge raised as spin–orbit coupling raises r²SCAN's. The code is our DFT code, but for the channel's lattice and spin–orbit shift and the glass's ε∞, which are VASP's.", "check_against_measurements": {"summary": "This method failed its check, against internal photoemission from one group on 12 channels and photoemission from seven groups on silicon. Between channels, a change in the insulator's conduction edge over the channel's valence edge was 0.68 eV off (root mean square), where 0.5 was allowed and predicting no change gives 0.70. A change of insulator was 0.69 eV off for electrons, against 0.64, and 0.87 for holes, against 0.92. Without silica, both were about twice as far off as predicting no change. Against internal photoemission, the conduction edges of insulators other than silica lay 0.5 eV too low on silicon, on average, and 0.5 eV too high on germanium. Barriers for holes were 0.7 eV too high on average, and Al₂O₃'s and HfO₂'s on silicon 0.9 to 2.3 eV too high. Nine of the alloy channels weren't compared, SiGe among them. The channel's gap, which the barrier for electrons subtracts, is unchecked, as are the density, the permittivity and the bonds.", "properties": {}}, "caveats": ["The potential feels no long-range field, and it sets where the ions near the interface end up, and so the interface's dipole. Melting eight pairs again in r²SCAN moved their mean barriers by up to 0.7 eV, and the standard errors leave that out.", "A stack has a gap if r²SCAN gives it over 0.3 eV at its one k-point. The others are averaged in, and the mean is unsound if they are the majority.", "By our own rule, a cell is partly crystallised if its cations' strongest Bragg peak is over half a perfect crystal's. Glassy ones have 0.15 to 0.4 of it, and some lie between.", "The hybrid's gaps of these glasses can miss those of real films by about 2 eV either way. Silica's is 9.9 eV against a measured 8.9 (Afanas'ev and Stesmans, 2000)."], "against_photoemission": "This very pair wasn't compared. In the check's HfO₂ on Si, the insulator's conduction edge over the channel's valence edge is 0.65 eV below the median of 3 series of measurements (whose values span 0.1 eV), and the barrier for holes is 1.12 eV above the median of 6 series of measurements (whose values span 0.6 eV). In the check's Hf₀.₉Si₀.₁O₂ on Si, the insulator's conduction edge over the channel's valence edge is 0.25 eV below one group's measured value, and the barrier for holes is 0.63 eV above one group's measured value. This design may miss by another amount.", "this_stack": {"electron_barrier_ev": 1.227, "hole_barrier_ev": 3.723, "r2scan_gap_at_one_k_point_ev": 1.264}, "mean_of_all_stacks": {"electron_barrier_ev": 1.176, "hole_barrier_ev": 3.774, "percent_with_a_gap": 100.0}, "partly_crystallised": false, "strongest_bragg_peak_of_the_cations": 0.414, "mean_atom_of_the_channel_faces": {"bonds_to_insulator_anions": 2.0, "bonds_to_insulator_cations": 0.0, "bonds_along_the_face": 0.0, "share_with_under_four_bonds": 0.0}, "largest_force_left_ev_angstrom": 0.146, "quench_ps": 13.8, "structure_from_learned_potential": {"lattice_angstrom": [[10.88, 0.0, 0.0], [0.0, 10.88, 0.0], [0.0, 0.0, 30.172]], "sites_fractional": [["Si", 0.0162, 0.0006, 0.4521], ["Si", 0.2078, 0.2223, 0.4496], ["Si", 0.9676, 0.4693, 0.4522], ["Si", 0.2726, 0.761, 0.4448], ["Si", 0.4813, 0.9633, 0.4637], ["Si", 0.7552, 0.267, 0.4565], ["Si", 0.5184, 0.5205, 0.443], ["Si", 0.7216, 0.728, 0.4505], ["Si", 0.1112, 0.3684, 0.4046], ["Si", 0.3776, 0.121, 0.415], ["Si", 0.1242, 0.8698, 0.4042], ["Si", 0.3766, 0.6242, 0.3993], ["Si", 0.628, 0.3706, 0.4048], ["Si", 0.8668, 0.1189, 0.4117], ["Si", 0.6188, 0.8756, 0.4085], ["Si", 0.8703, 0.6206, 0.4079], ["Si", 0.9893, 0.2413, 0.361], ["Si", 0.254, 0.0012, 0.3628], ["Si", 0.996, 0.7455, 0.3614], ["Si", 0.2437, 0.4941, 0.3605], ["Si", 0.4958, 0.2447, 0.3636], ["Si", 0.7467, 0.9991, 0.3632], ["Si", 0.5019, 0.7536, 0.3588], ["Si", 0.7492, 0.499, 0.3602], ["Si", 0.125, 0.125, 0.3155], ["Si", 0.375, 0.375, 0.3155], ["Si", 0.125, 0.625, 0.3155], ["Si", 0.375, 0.875, 0.3155], ["Si", 0.625, 0.125, 0.3155], ["Si", 0.875, 0.375, 0.3155], ["Si", 0.625, 0.625, 0.3155], ["Si", 0.875, 0.875, 0.3155], ["Si", 0.0, 0.0, 0.2704], ["Si", 0.25, 0.25, 0.2704], ["Si", 0.0, 0.5, 0.2704], ["Si", 0.25, 0.75, 0.2704], ["Si", 0.5, 0.0, 0.2704], ["Si", 0.75, 0.25, 0.2704], ["Si", 0.5, 0.5, 0.2704], ["Si", 0.75, 0.75, 0.2704], ["Si", 0.125, 0.375, 0.2254], ["Si", 0.375, 0.125, 0.2254], ["Si", 0.125, 0.875, 0.2254], ["Si", 0.375, 0.625, 0.2254], ["Si", 0.625, 0.375, 0.2254], ["Si", 0.875, 0.125, 0.2254], ["Si", 0.625, 0.875, 0.2254], ["Si", 0.875, 0.625, 0.2254], ["Si", 0.0, 0.25, 0.1803], ["Si", 0.25, 0.0, 0.1803], ["Si", 0.0, 0.75, 0.1803], ["Si", 0.25, 0.5, 0.1803], ["Si", 0.5, 0.25, 0.1803], ["Si", 0.75, 0.0, 0.1803], ["Si", 0.5, 0.75, 0.1803], ["Si", 0.75, 0.5, 0.1803], ["Si", 0.125, 0.125, 0.1352], ["Si", 0.375, 0.375, 0.1352], ["Si", 0.125, 0.625, 0.1352], ["Si", 0.375, 0.875, 0.1352], ["Si", 0.625, 0.125, 0.1352], ["Si", 0.875, 0.375, 0.1352], ["Si", 0.625, 0.625, 0.1352], ["Si", 0.875, 0.875, 0.1352], ["Si", 0.0038, 0.9969, 0.0896], ["Si", 0.2507, 0.2492, 0.0892], ["Si", 0.0036, 0.4977, 0.0887], ["Si", 0.2531, 0.7489, 0.0888], ["Si", 0.5032, 0.0006, 0.0876], ["Si", 0.7537, 0.2472, 0.0888], ["Si", 0.5002, 0.5024, 0.0911], ["Si", 0.7514, 0.7527, 0.0898], ["Si", 0.1319, 0.3768, 0.0417], ["Si", 0.3759, 0.1257, 0.0429], ["Si", 0.1305, 0.8727, 0.0432], ["Si", 0.3852, 0.631, 0.0435], ["Si", 0.6293, 0.3815, 0.0473], ["Si", 0.8827, 0.1223, 0.0432], ["Si", 0.6363, 0.8817, 0.0415], ["Si", 0.8804, 0.6283, 0.046], ["Si", 0.0272, 0.2278, 0.9984], ["Si", 0.2354, 0.0141, 0.9966], ["Si", 0.9914, 0.7606, 0.9984], ["Si", 0.2822, 0.4854, 0.9995], ["Si", 0.49, 0.275, 0.003], ["Si", 0.7895, 0.9763, 0.9937], ["Si", 0.5334, 0.7372, 0.998], ["Si", 0.7344, 0.5267, 0.0026], ["O", 0.9957, 0.8907, 0.6039], ["O", 0.431, 0.198, 0.5416], ["O", 0.2787, 0.966, 0.948], ["O", 0.6063, 0.4179, 0.5559], ["O", 0.3723, 0.0787, 0.6524], ["O", 0.4716, 0.6251, 0.7235], ["Hf", 0.9691, 0.748, 0.7924], ["O", 0.2995, 0.9549, 0.8492], ["O", 0.5372, 0.8077, 0.843], ["Hf", 0.5753, 0.4635, 0.6959], ["Hf", 0.1319, 0.6371, 0.9003], ["O", 0.2887, 0.8892, 0.5916], ["Hf", 0.7119, 0.9221, 0.842], ["O", 0.522, 0.9528, 0.5186], ["O", 0.9635, 0.2602, 0.9503], ["O", 0.0734, 0.7173, 0.5561], ["Hf", 0.6401, 0.8312, 0.5554], ["O", 0.0796, 0.0516, 0.9023], ["O", 0.7878, 0.939, 0.5712], ["O", 0.7739, 0.831, 0.7903], ["Hf", 0.0805, 0.9626, 0.7246], ["O", 0.4938, 0.7998, 0.9518], ["O", 0.2475, 0.5325, 0.9501], ["Hf", 0.5388, 0.7561, 0.7689], ["O", 0.2485, 0.5062, 0.5488], ["O", 0.8941, 0.5838, 0.7712], ["O", 0.0257, 0.7027, 0.8505], ["O", 0.1121, 0.6601, 0.7577], ["O", 0.7441, 0.7894, 0.8845], ["Hf", 0.4401, 0.0345, 0.7161], ["O", 0.0456, 0.6998, 0.9541], ["O", 0.1253, 0.5938, 0.6278], ["O", 0.4473, 0.4649, 0.4861], ["O", 0.8642, 0.1662, 0.6171], ["O", 0.9714, 0.4426, 0.6894], ["Hf", 0.5175, 0.7539, 0.6586], ["O", 0.257, 0.5, 0.8641], ["O", 0.7812, 0.0945, 0.7599], ["O", 0.7401, 0.2773, 0.8134], ["O", 0.1029, 0.8816, 0.7874], ["O", 0.3675, 0.8672, 0.4617], ["Hf", 0.3829, 0.4415, 0.9074], ["O", 0.7577, 0.7923, 0.4985], ["Hf", 0.2949, 0.4812, 0.6473], ["Hf", 0.4112, 0.0316, 0.5859], ["O", 0.163, 0.3747, 0.7872], ["O", 0.6128, 0.0847, 0.8362], ["O", 0.053, 0.1251, 0.7606], ["Hf", 0.7073, 0.5324, 0.5947], ["O", 0.6812, 0.2226, 0.5003], ["Hf", 0.4406, 0.5266, 0.5462], ["O", 0.3473, 0.7726, 0.7782], ["Hf", 0.1457, 0.3508, 0.8571], ["O", 0.5995, 0.1329, 0.703], ["Hf", 0.6176, 0.181, 0.7768], ["Hf", 0.0522, 0.483, 0.7468], ["O", 0.2685, 0.0092, 0.7499], ["Hf", 0.9121, 0.1106, 0.9054], ["O", 0.7778, 0.7, 0.5755], ["Hf", 0.7655, 0.457, 0.7936], ["O", 0.776, 0.0295, 0.9432], ["O", 0.6236, 0.5985, 0.65], ["Hf", 0.7513, 0.9319, 0.7257], ["O", 0.9261, 0.8696, 0.7283], ["Al", 0.8799, 0.0046, 0.6177], ["O", 0.6837, 0.3695, 0.6505], ["Hf", 0.6428, 0.6456, 0.8674], ["O", 0.646, 0.784, 0.7091], ["Hf", 0.5819, 0.1822, 0.8973], ["Hf", 0.278, 0.2983, 0.5563], ["Hf", 0.9089, 0.1853, 0.7995], ["O", 0.8892, 0.8656, 0.9864], ["Hf", 0.8658, 0.3931, 0.9065], ["O", 0.2248, 0.2959, 0.4957], ["O", 0.4123, 0.8531, 0.6996], ["O", 0.9783, 0.9259, 0.4969], ["O", 0.5437, 0.6665, 0.5655], ["O", 0.7954, 0.4744, 0.9576], ["O", 0.1649, 0.3392, 0.6186], ["O", 0.449, 0.0519, 0.9024], ["O", 0.0313, 0.4685, 0.8924], ["O", 0.1651, 0.8158, 0.6847], ["O", 0.1353, 0.1262, 0.9876], ["O", 0.2384, 0.6857, 0.4884], ["Al", 0.259, 0.8993, 0.7986], ["O", 0.4901, 0.3201, 0.8754], ["O", 0.77, 0.5006, 0.8602], ["O", 0.5614, 0.2181, 0.9619], ["O", 0.8736, 0.4688, 0.5907], ["O", 0.6162, 0.6236, 0.4636], ["O", 0.8635, 0.3686, 0.4682], ["O", 0.6331, 0.6284, 0.9862], ["O", 0.7779, 0.9937, 0.6639], ["O", 0.5953, 0.1512, 0.595], ["O", 0.6312, 0.6112, 0.7999], ["O", 0.6382, 0.3794, 0.7501], ["Hf", 0.2361, 0.2061, 0.7677], ["O", 0.2512, 0.2833, 0.9073], ["Hf", 0.917, 0.8166, 0.5445], ["O", 0.2138, 0.181, 0.8332], ["Hf", 0.4074, 0.8608, 0.8984], ["O", 0.3536, 0.6581, 0.6465], ["O", 0.2194, 0.5184, 0.7073], ["O", 0.3982, 0.4043, 0.5944], ["O", 0.5674, 0.9544, 0.7604], ["O", 0.424, 0.393, 0.6802], ["Hf", 0.2735, 0.6947, 0.7203], ["Al", 0.1431, 0.6036, 0.5221], ["Al", 0.5873, 0.251, 0.5463], ["O", 0.2215, 0.2518, 0.7037], ["O", 0.3949, 0.3851, 0.981], ["O", 0.5403, 0.8874, 0.6103], ["O", 0.2426, 0.1325, 0.5831], ["O", 0.5081, 0.5724, 0.8999], ["O", 0.0709, 0.0509, 0.6658], ["O", 0.7623, 0.2414, 0.9006], ["Hf", 0.0133, 0.4529, 0.6287], ["O", 0.0229, 0.5304, 0.4964], ["O", 0.1158, 0.1089, 0.4637], ["Hf", 0.2531, 0.0961, 0.8932], ["O", 0.8626, 0.0364, 0.8459], ["Hf", 0.7021, 0.1846, 0.6464], ["Hf", 0.1999, 0.1622, 0.649], ["Hf", 0.1536, 0.7896, 0.6157], ["O", 0.9228, 0.3585, 0.7739], ["O", 0.2763, 0.7429, 0.8938], ["O", 0.4272, 0.1802, 0.7635], ["O", 0.9724, 0.2573, 0.8591]]}, "structure_after_r2scan": {"lattice_angstrom": [[10.88, 0.0, 0.0], [0.0, 10.88, 0.0], [0.0, 0.0, 30.172]], "sites_fractional": [["Si", 0.018, 0.0039, 0.4524], ["Si", 0.2074, 0.225, 0.4496], ["Si", 0.9697, 0.4725, 0.4513], ["Si", 0.2804, 0.7539, 0.4483], ["Si", 0.4799, 0.9652, 0.4618], ["Si", 0.7602, 0.2703, 0.4565], ["Si", 0.5195, 0.5176, 0.4416], ["Si", 0.7188, 0.7263, 0.4502], ["Si", 0.1118, 0.3696, 0.4043], ["Si", 0.3777, 0.1237, 0.4156], ["Si", 0.1263, 0.8643, 0.4078], ["Si", 0.378, 0.6234, 0.3991], ["Si", 0.6312, 0.3696, 0.4047], ["Si", 0.8688, 0.12, 0.4121], ["Si", 0.6191, 0.8755, 0.4084], ["Si", 0.8696, 0.6215, 0.4078], ["Si", 0.9898, 0.2421, 0.3608], ["Si", 0.2537, 0.9985, 0.364], ["Si", 0.9974, 0.7464, 0.3619], ["Si", 0.2439, 0.4945, 0.3602], ["Si", 0.4968, 0.245, 0.3633], ["Si", 0.7479, 0.0001, 0.363], ["Si", 0.5021, 0.7539, 0.3585], ["Si", 0.7497, 0.4994, 0.3598], ["Si", 0.125, 0.125, 0.3155], ["Si", 0.375, 0.375, 0.3155], ["Si", 0.125, 0.625, 0.3155], ["Si", 0.375, 0.875, 0.3155], ["Si", 0.625, 0.125, 0.3155], ["Si", 0.875, 0.375, 0.3155], ["Si", 0.625, 0.625, 0.3155], ["Si", 0.875, 0.875, 0.3155], ["Si", 0.0, 0.0, 0.2704], ["Si", 0.25, 0.25, 0.2704], ["Si", 0.0, 0.5, 0.2704], ["Si", 0.25, 0.75, 0.2704], ["Si", 0.5, 0.0, 0.2704], ["Si", 0.75, 0.25, 0.2704], ["Si", 0.5, 0.5, 0.2704], ["Si", 0.75, 0.75, 0.2704], ["Si", 0.125, 0.375, 0.2254], ["Si", 0.375, 0.125, 0.2254], ["Si", 0.125, 0.875, 0.2254], ["Si", 0.375, 0.625, 0.2254], ["Si", 0.625, 0.375, 0.2254], ["Si", 0.875, 0.125, 0.2254], ["Si", 0.625, 0.875, 0.2254], ["Si", 0.875, 0.625, 0.2254], ["Si", 0.0, 0.25, 0.1803], ["Si", 0.25, 0.0, 0.1803], ["Si", 0.0, 0.75, 0.1803], ["Si", 0.25, 0.5, 0.1803], ["Si", 0.5, 0.25, 0.1803], ["Si", 0.75, 0.0, 0.1803], ["Si", 0.5, 0.75, 0.1803], ["Si", 0.75, 0.5, 0.1803], ["Si", 0.125, 0.125, 0.1352], ["Si", 0.375, 0.375, 0.1352], ["Si", 0.125, 0.625, 0.1352], ["Si", 0.375, 0.875, 0.1352], ["Si", 0.625, 0.125, 0.1352], ["Si", 0.875, 0.375, 0.1352], ["Si", 0.625, 0.625, 0.1352], ["Si", 0.875, 0.875, 0.1352], ["Si", 0.0022, 0.9981, 0.0896], ["Si", 0.2487, 0.2499, 0.0891], ["Si", 0.0017, 0.4988, 0.089], ["Si", 0.2517, 0.7502, 0.0891], ["Si", 0.5014, 0.002, 0.0879], ["Si", 0.7519, 0.2488, 0.0889], ["Si", 0.4992, 0.5031, 0.0909], ["Si", 0.7501, 0.7533, 0.0898], ["Si", 0.1272, 0.3774, 0.0414], ["Si", 0.3734, 0.1265, 0.0425], ["Si", 0.1281, 0.8734, 0.0432], ["Si", 0.3817, 0.6318, 0.0434], ["Si", 0.6272, 0.3816, 0.0465], ["Si", 0.8796, 0.1238, 0.0433], ["Si", 0.6325, 0.8825, 0.0417], ["Si", 0.8779, 0.6278, 0.0458], ["Si", 0.0225, 0.2287, 0.9981], ["Si", 0.2305, 0.0164, 0.9971], ["Si", 0.9873, 0.7623, 0.9993], ["Si", 0.2772, 0.4869, 1.0], ["Si", 0.4852, 0.2775, 0.0031], ["Si", 0.7864, 0.977, 0.9953], ["Si", 0.529, 0.7379, 0.9983], ["Si", 0.7304, 0.5286, 0.0026], ["O", 0.9904, 0.8938, 0.6043], ["O", 0.4282, 0.2006, 0.5399], ["O", 0.2723, 0.9673, 0.948], ["O", 0.599, 0.4253, 0.5529], ["O", 0.3669, 0.0831, 0.6518], ["O", 0.4571, 0.6282, 0.7208], ["Hf", 0.961, 0.7474, 0.7914], ["O", 0.2869, 0.9552, 0.8497], ["O", 0.5272, 0.8091, 0.8411], ["Hf", 0.5561, 0.4639, 0.6934], ["Hf", 0.1225, 0.6391, 0.9003], ["O", 0.2835, 0.8952, 0.5918], ["Hf", 0.7004, 0.9248, 0.84], ["O", 0.5232, 0.9574, 0.5168], ["O", 0.9558, 0.2613, 0.95], ["O", 0.0762, 0.7296, 0.5536], ["Hf", 0.6365, 0.8376, 0.554], ["O", 0.0695, 0.0538, 0.9022], ["O", 0.7845, 0.9442, 0.5707], ["O", 0.7667, 0.8335, 0.789], ["Hf", 0.0719, 0.9657, 0.7241], ["O", 0.4862, 0.799, 0.9518], ["O", 0.2405, 0.5344, 0.9504], ["Hf", 0.5256, 0.758, 0.767], ["O", 0.2386, 0.5142, 0.5556], ["O", 0.8856, 0.5843, 0.7695], ["O", 0.0154, 0.7032, 0.8496], ["O", 0.1044, 0.6566, 0.7575], ["O", 0.7332, 0.7924, 0.8824], ["Hf", 0.4299, 0.0376, 0.7156], ["O", 0.0394, 0.7026, 0.954], ["O", 0.1029, 0.598, 0.6262], ["O", 0.4417, 0.4603, 0.4837], ["O", 0.8592, 0.1712, 0.6178], ["O", 0.9577, 0.4411, 0.6879], ["Hf", 0.5048, 0.7591, 0.6568], ["O", 0.248, 0.5019, 0.8639], ["O", 0.7705, 0.0959, 0.7595], ["O", 0.7288, 0.2813, 0.8124], ["O", 0.0943, 0.8799, 0.7861], ["O", 0.3656, 0.8691, 0.464], ["Hf", 0.3741, 0.4451, 0.9072], ["O", 0.7558, 0.7922, 0.4982], ["Hf", 0.2792, 0.4938, 0.6388], ["Hf", 0.4065, 0.0365, 0.5853], ["O", 0.153, 0.3767, 0.7865], ["O", 0.6019, 0.0887, 0.8349], ["O", 0.0433, 0.1261, 0.7614], ["Hf", 0.6938, 0.5405, 0.5924], ["O", 0.6829, 0.2274, 0.5001], ["Hf", 0.4299, 0.5375, 0.5409], ["O", 0.3361, 0.7732, 0.7771], ["Hf", 0.1366, 0.3538, 0.857], ["O", 0.5906, 0.133, 0.7021], ["Hf", 0.6074, 0.185, 0.7758], ["Hf", 0.0422, 0.482, 0.7445], ["O", 0.2604, 0.0106, 0.7508], ["Hf", 0.9015, 0.1118, 0.9059], ["O", 0.7717, 0.7056, 0.5759], ["Hf", 0.754, 0.459, 0.7913], ["O", 0.7703, 0.0307, 0.9447], ["O", 0.6048, 0.5998, 0.6479], ["Hf", 0.7423, 0.9334, 0.7246], ["O", 0.9178, 0.8734, 0.7273], ["Al", 0.8747, 0.0087, 0.6173], ["O", 0.6692, 0.3697, 0.6506], ["Hf", 0.6332, 0.648, 0.8649], ["O", 0.6348, 0.7873, 0.707], ["Hf", 0.5717, 0.1856, 0.8964], ["Hf", 0.2764, 0.2998, 0.5551], ["Hf", 0.8977, 0.1876, 0.7993], ["O", 0.8856, 0.8669, 0.9867], ["Hf", 0.8559, 0.3955, 0.9054], ["O", 0.2212, 0.3054, 0.495], ["O", 0.4034, 0.857, 0.6989], ["O", 0.9743, 0.9322, 0.4974], ["O", 0.5376, 0.672, 0.5628], ["O", 0.7891, 0.4769, 0.9567], ["O", 0.1554, 0.3418, 0.6174], ["O", 0.4407, 0.0537, 0.9013], ["O", 0.0222, 0.4709, 0.8919], ["O", 0.1549, 0.8185, 0.6848], ["O", 0.1317, 0.1285, 0.9864], ["O", 0.2696, 0.673, 0.4941], ["Al", 0.2495, 0.8993, 0.7986], ["O", 0.4799, 0.3228, 0.8748], ["O", 0.7604, 0.5025, 0.858], ["O", 0.5523, 0.2217, 0.9605], ["O", 0.857, 0.4696, 0.5909], ["O", 0.6131, 0.6223, 0.4646], ["O", 0.8683, 0.3714, 0.4697], ["O", 0.6292, 0.6302, 0.9859], ["O", 0.7715, 0.9964, 0.6631], ["O", 0.5916, 0.1569, 0.5936], ["O", 0.6202, 0.6137, 0.7973], ["O", 0.6234, 0.3829, 0.7483], ["Hf", 0.2267, 0.2072, 0.7683], ["O", 0.2417, 0.2856, 0.9069], ["Hf", 0.9135, 0.8215, 0.5441], ["O", 0.2049, 0.1836, 0.8334], ["Hf", 0.3977, 0.8626, 0.8993], ["O", 0.3338, 0.6724, 0.6431], ["O", 0.2044, 0.5216, 0.7016], ["O", 0.3969, 0.41, 0.5902], ["O", 0.5581, 0.9552, 0.7596], ["O", 0.4032, 0.4035, 0.6748], ["Hf", 0.2609, 0.6933, 0.719], ["Al", 0.1451, 0.6098, 0.5226], ["Al", 0.5838, 0.2574, 0.5445], ["O", 0.2132, 0.2481, 0.7042], ["O", 0.3897, 0.3879, 0.981], ["O", 0.5351, 0.8925, 0.6094], ["O", 0.2402, 0.1363, 0.5824], ["O", 0.4998, 0.575, 0.898], ["O", 0.0653, 0.0556, 0.6654], ["O", 0.753, 0.2433, 0.8998], ["Hf", 0.9991, 0.4507, 0.6273], ["O", 0.0284, 0.5414, 0.4939], ["O", 0.1182, 0.1109, 0.4658], ["Hf", 0.2429, 0.0976, 0.8933], ["O", 0.8504, 0.0397, 0.8458], ["Hf", 0.6949, 0.1876, 0.6458], ["Hf", 0.1937, 0.167, 0.6482], ["Hf", 0.1492, 0.7931, 0.6154], ["O", 0.9117, 0.3592, 0.7725], ["O", 0.2669, 0.7445, 0.8934], ["O", 0.4178, 0.1833, 0.7629], ["O", 0.9624, 0.2599, 0.8583]]}, "definitions": "The barrier for holes is the channel's valence edge less the insulator's, and that for electrons is the insulator's conduction edge less the channel's. By our own rule, the glass's valence edge passes over one filled level for every 20 anions, which in oxides usually puts it 0.2 to 0.7 eV under the highest, and with nitrogen can put it further. Its conduction edge passes over up to as many empty levels that are spread over fewer than ten atoms.", "run_times": ["r²SCAN and HSE06 on the channel's crystal in our DFT code (8 atoms): 26 s on 16 vCPUs (Intel Xeon).", "melt, quench and vibrations of the glass with PET-MAD, 6 runs (103 atoms): 2,058 to 2,235 s each on 4 vCPUs (AMD EPYC).", "r²SCAN relaxation of the glass in our DFT code, 6 runs (103 atoms): 117 to 565 s each on 16 vCPUs (AMD EPYC, Intel Xeon).", "levels of the glass in our DFT code, once with HSE06 and twice with dielectric-dependent PBE0, 6 runs (103 atoms): 446 to 1,844 s each on 16 vCPUs (AMD EPYC, Intel Xeon).", "melt and quench of the insulator on the channel with PET-MAD, 10 runs (216 atoms): 785 to 1,199 s each on 16 vCPUs (AMD EPYC, Intel Xeon).", "r²SCAN relaxation of the stack in our DFT code, 10 runs (216 atoms): 155 to 498 s each on 16 vCPUs (AMD EPYC, Intel Xeon)."]}